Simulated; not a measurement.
{"material": "amorphous Al₈₀Si₂₀ oxynitride with 50% N", "nominal_atomic_percent": {"Al": 35.09, "N": 28.07, "O": 28.07, "Si": 8.77}, "how_its_cells_were_made": "The learned potential PET-MAD-S 1.6 cooled 6 melts of about 99 atoms (starting temperature 3900 to 4400 K) at 85 to 96 K/ps, with its pressure corrected to DFT's, to 45% of their starting temperature, and then to 300 K in a few ps. VASP, in r²SCAN+rVV10 without spin, then relaxed each glass's atoms and volume at 0 K. Springs kept the hot anions from pairing. So fast a quench leaves more disorder than a real glass has, and the composition may really crystallise or unmix.", "cell": "Number 2 of 6. One cell's values scatter about the glass's.", "atoms_in_the_cell": {"Al": 35, "N": 27, "O": 28, "Si": 8}, "structure": {"method": "A learned potential's quench, last relaxed in r²SCAN+rVV10 by our DFT code.", "cubic_cell_side_angstrom": 10.364, "positions_angstrom": {"Al": [[6.62, 9.55, 6.31], [3.71, 1.83, 2.96], [7.17, 4.82, 7.72], [10.15, 10.11, 9.97], [4.7, 9.48, 1.55], [1.59, 2.14, 0.69], [5.41, 4.12, 4.78], [9.12, 4.72, 4.64], [2.69, 4.61, 3.89], [3.06, 2.01, 5.8], [9.68, 5.04, 9.1], [2.74, 4.34, 0.99], [4.29, 6.05, 9.12], [7.1, 6.54, 5.8], [2.05, 3.89, 8.28], [6.13, 10.06, 9.25], [3.97, 6.45, 6.37], [10.11, 6.16, 6.65], [4.87, 3.71, 7.62], [4.11, 9.61, 4.58], [7.61, 1.86, 7.63], [3.8, 9.09, 7.29], [9.49, 1.15, 2.16], [6.1, 8.02, 3.39], [6.75, 4.55, 0.16], [0.11, 4.59, 1.88], [10.11, 7.17, 0.18], [4.69, 6.06, 2.02], [7.18, 1.21, 0.69], [7.47, 10.08, 3.58], [4.73, 2.13, 0.17], [8.35, 8.22, 8.34], [0.77, 2.44, 3.71], [1.44, 7.16, 5.07], [9.14, 7.25, 3.54]], "N": [[6.43, 2.93, 1.03], [0.41, 10.21, 6.0], [7.27, 6.77, 3.97], [3.34, 2.56, 1.31], [6.43, 5.75, 1.49], [7.84, 0.51, 6.43], [0.18, 2.68, 1.88], [2.53, 2.66, 4.15], [5.99, 9.42, 4.63], [8.39, 5.41, 6.5], [10.15, 3.23, 5.06], [7.09, 4.04, 3.86], [5.58, 5.51, 6.18], [0.98, 7.5, 6.86], [1.8, 5.01, 2.39], [7.24, 8.65, 9.69], [1.35, 0.55, 10.35], [9.06, 5.32, 2.74], [6.68, 9.12, 2.08], [9.74, 9.58, 8.21], [8.81, 0.07, 0.78], [0.37, 4.54, 7.67], [9.05, 9.1, 3.9], [10.2, 6.3, 4.79], [7.74, 1.38, 2.77], [5.42, 0.44, 0.4], [2.31, 9.52, 8.22]], "O": [[6.62, 3.21, 7.32], [9.34, 6.83, 8.89], [8.11, 4.36, 9.31], [0.81, 8.5, 10.27], [1.79, 2.59, 7.01], [5.28, 2.36, 3.59], [0.04, 5.45, 0.28], [1.44, 8.64, 4.1], [3.88, 0.02, 2.96], [9.56, 2.01, 7.5], [0.35, 0.7, 3.44], [2.66, 5.81, 5.25], [3.83, 5.66, 0.44], [7.43, 8.01, 6.82], [7.26, 1.17, 9.17], [4.16, 7.36, 8.0], [5.42, 9.8, 7.64], [4.38, 3.16, 6.01], [3.43, 4.94, 7.95], [3.53, 0.33, 5.84], [4.34, 2.68, 8.92], [3.47, 8.93, 0.36], [4.41, 4.94, 3.44], [4.53, 7.72, 2.62], [3.79, 8.17, 5.69], [1.77, 3.63, 9.98], [8.97, 7.74, 1.36], [5.83, 5.12, 8.99]], "Si": [[9.43, 0.35, 6.89], [6.69, 2.71, 2.82], [7.38, 5.44, 2.84], [2.2, 9.49, 9.93], [0.2, 9.68, 4.36], [7.86, 8.89, 0.9], [0.2, 3.12, 6.67], [0.92, 9.08, 7.33]]}}, "density": {"method": "The volume that VASP's r²SCAN+rVV10 gave after the learned potential's quench.", "known_error": "It was 4% from the measured density (root mean square) in 45 oxide glasses and dense films.", "g_per_cm3": 2.98}, "thermal_conductivity": {"method": "Calculated by the harmonic theory of Allen and Feldman, in r²SCAN+rVV10 without spin, by our plane-wave PAW DFT code. That relaxed the cell's atoms again at its volume, to 0.003 eV/Å, and found its force constants by perturbation theory, at 500 eV and Γ. They were interpolated to 4×4×4 wavevectors, with the long-ranged forces of the Born charges. A mode's diffusivity sums its couplings to the others by the heat flux, and we gave that sum's delta function a Gaussian's standard deviation of 1.7 meV, which is four spacings of the lower half of the modes. The modes have Bose–Einstein statistics, and the structure is frozen at every temperature. Anharmonicity, the long free paths of sound waves, any electrons' heat and a film's interfaces are left out.", "known_error": "It usually reads low, and it failed its check on films. For about 55 bulk oxide glasses at room temperature, it gave a median 0.8 of the measured value, and 0.65 to 1.1 for eight in ten. About a quarter of those were measured as diffusivities, which we multiplied by our own heat capacities. For 19 oxide and nitride films the median was 0.8 too, but that range was 0.5 to 1.6, and it predicted the changes between one laboratory's films no better than assuming none. In–Zn and In–Ga–Zn oxides read 0.45 to 0.75, and no oxide of Hf or Zr could be checked. Other temperatures are nearly unchecked, and the cold values can be much lower still, as Si₃N₄'s was at 100 K.", "cautions": ["Some of these results are doubtful; see the notes after them."], "at_300_k_w_per_m_k": 1.37, "along_x_y_and_z_at_300_k_w_per_m_k": [1.36, 1.34, 1.41], "by_temperature_w_per_m_k": {"100 K": 0.504, "150 K": 0.819, "200 K": 1.06, "250 K": 1.24, "300 K": 1.37, "400 K": 1.54, "500 K": 1.64, "600 K": 1.7}, "notes_on_the_results": {"cautions": ["In this cell, halving or doubling the Gaussian changes the value at 100 K by 11%."]}}, "dielectric_response": {"method": "Perturbation theory in r²SCAN+rVV10 by our DFT code, on a shifted 2×2×2 mesh, with the ions' part from the harmonic modes at Γ. One soft mode can dominate that part in a cell.", "known_error": "These weren't themselves checked against measurements. In 356 oxide cells both constants were a median 2% above those of a method in VASP, whose static constant erred by about 25% against measured oxides. That one was 1.6 to 1.8 times too high for five of nine films with much La or Zr, and only 0.4 to 0.6 of the four highest measured constants, those of Nb₂O₅, SrTa₂O₆, LaLuO₃ and a bismuth borate.", "electronic_dielectric_constant": 3.39, "static_dielectric_constant": 8.85, "mean_born_charges_e": {"Al": 2.69, "N": -2.29, "O": -1.99, "Si": 2.96}}, "run_times": ["r²SCAN+rVV10 relaxation, perturbation theory with a field and Allen–Feldman sums in our DFT code (98 atoms): 351 s on 16 vCPUs (AMD EPYC)."]}